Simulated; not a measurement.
{"material": "amorphous Si₇₁B₂₃P₆ oxide", "family": "silicate glasses and oxynitrides", "design": {"base": "Si", "second": "P", "second_percent": 6, "third": "B", "third_percent": 23, "fourth": null, "fourth_percent": 0, "nitrogen": 0}, "nominal_atomic_percent": {"B": 7.89, "O": 65.69, "P": 2.06, "Si": 24.36}, "method": "One cell of this glass, which learned potentials quenched from the melt and DFT then relaxed. One cell's values scatter about the glass's. Springs kept the hot anions from pairing. So fast a quench leaves more disorder than a real glass has, and the composition may really crystallise or unmix. VASP then calculated the cells in r²SCAN+rVV10 at one k-point, without spin. A cell counts as relaxed if no force is over 0.15 eV/Å. A learned potential proposes how the ions follow a strain or a field, and directions in which it slides are pinned. That can leave one cell's modulus a fifth too high. The moduli are Voigt's averages, an upper bound. Neighbours are counted within 1.32 times the cation's usual distance to its three nearest anions, and their means are over the cations. The mean bond length averages each kind of bond's median. The formation energy is from the elements' crystals and molecules, whose runs had their own cutoff and k-meshes, with no correction. The electrons' responses are plain r²SCAN's. The spectrum is of independent electrons on a finer mesh, with the empty bands raised by HSE06's shift. Tauc's line is fitted where α is 30,000 to 200,000 per cm, and no gap is given where it ends well below the cells' lowest transitions. The index is at 633 nm, from ε∞ in a finite field, with that spectrum's dispersion.", "check_against_measurements": {"summary": "Against measurements on dense films and bulk glasses of oxides and oxynitrides, this method's mean error, and its root-mean-square error in a change, were: density 1% low and 5% (45 cases); Young's modulus 18% low and 21% (29 cases); index 1% high and 3% (34 cases); dielectric constant κ 3% low and 37% (76 cases); Tauc gap 13% low and 23% (31 cases, and 1 with no value). Over amorphous materials of all sorts, they were 1% high and 2% for 50 bond lengths, and 1% high and 13% for 53 coordination numbers. No formation energy or thermal conductivity was compared.", "properties": {"density": {"bar": "met", "least_change_taken_as_resolved": "12%"}, "Young's modulus": {"bar": "missed, with an error in a change of 21% (23% among films), against a bar of 11% and 64% for predicting no change", "least_change_taken_as_resolved": "26%"}, "refractive index": {"bar": "missed, with an error in a change of 4.1% among films, against a bar of 3.5% and 19% for predicting no change", "least_change_taken_as_resolved": "7%"}, "dielectric constant κ": {"bar": "missed, with an error in a change of 37% (45% among films), against a bar of 15% and 90% for predicting no change", "least_change_taken_as_resolved": "57%"}, "Tauc gap": {"bar": "missed, with an error in a change of 23%, against a bar of 9% and 39% for predicting no change", "least_change_taken_as_resolved": "26%"}, "mean bond length": {"bar": "missed, with an error in a change of 2.7% among films, against a bar of 2% and 22% for predicting no change", "least_change_taken_as_resolved": "4%"}, "mean coordination number": {"bar": "missed, with an error in a change of 13% (15% among films), against a bar of 10% and 69% for predicting no change", "least_change_taken_as_resolved": "17%"}}}, "atoms_in_the_cell": {"B": 8, "O": 67, "P": 2, "Si": 25}, "density_g_per_cm3": 2.235, "youngs_modulus_gpa": 48.741, "mean_coordination": 3.743, "mean_bond_length_angstrom": 1.57, "formation_energy_ev_per_atom": -2.831, "static_dielectric_constant": 3.926, "refractive_index": 1.484, "tauc_gap_ev": 8.118, "bulk_modulus_gpa": 30.235, "shear_modulus_gpa": 19.792, "electronic_dielectric_constant": 2.178, "hse06_gap_between_levels_at_gamma_ev": 6.602, "failures": [], "structure_from_the_learned_potential": {"cubic_cell_side_angstrom": 11.255, "positions_angstrom": {"B": [[6.033, 7.434, 3.928], [5.121, 5.911, 10.773], [6.695, 5.945, 7.277], [10.198, 6.797, 1.928], [5.961, 6.496, 1.695], [1.624, 8.034, 9.24], [8.018, 6.71, 5.362], [7.773, 9.049, 9.257]], "O": [[8.331, 9.915, 3.077], [9.285, 6.21, 5.262], [5.016, 7.711, 4.804], [5.686, 6.774, 0.406], [2.201, 0.231, 6.283], [0.876, 1.802, 2.82], [5.325, 2.827, 2.266], [6.73, 1.082, 7.354], [7.48, 0.946, 2.21], [6.629, 8.87, 8.883], [2.561, 6.978, 3.819], [6.768, 10.303, 0.514], [9.054, 9.16, 9.555], [4.701, 10.192, 10.381], [0.675, 5.632, 4.979], [5.657, 4.674, 10.5], [10.324, 5.811, 2.876], [0.863, 2.197, 10.403], [2.521, 0.195, 9.867], [7.324, 7.088, 4.243], [8.867, 1.992, 6.315], [10.005, 8.448, 7.218], [2.096, 4.243, 3.264], [7.853, 3.267, 2.849], [0.399, 8.64, 9.251], [2.352, 2.312, 8.215], [10.162, 8.133, 2.233], [7.025, 5.677, 8.549], [3.902, 10.34, 7.858], [4.932, 0.922, 0.526], [8.545, 10.528, 6.51], [5.796, 4.135, 4.43], [0.265, 2.053, 6.089], [7.281, 3.106, 9.021], [3.437, 9.391, 3.382], [4.457, 10.875, 5.288], [3.394, 5.143, 5.301], [8.264, 5.108, 10.658], [4.318, 3.049, 6.406], [7.483, 6.821, 6.599], [10.166, 6.461, 0.607], [2.073, 4.551, 10.413], [4.824, 2.317, 8.822], [7.223, 0.574, 4.753], [10.717, 4.441, 10.178], [6.365, 5.25, 2.091], [0.459, 0.637, 8.32], [3.428, 4.649, 8.228], [0.631, 3.813, 1.179], [5.728, 7.473, 2.601], [5.833, 10.366, 3.137], [9.953, 1.23, 4.191], [3.977, 6.333, 10.193], [10.782, 10.685, 2.585], [1.755, 6.703, 8.92], [9.862, 6.685, 9.233], [10.014, 9.0, 4.686], [6.489, 0.642, 9.869], [11.095, 10.668, 6.172], [2.929, 2.555, 1.37], [7.754, 2.637, 0.377], [2.9, 8.845, 5.854], [10.105, 3.821, 4.699], [5.633, 5.336, 6.677], [2.706, 8.776, 9.569], [3.812, 0.745, 2.94], [9.733, 1.861, 1.735]], "P": [[8.198, 2.212, 1.694], [5.804, 11.089, 11.017]], "Si": [[7.253, 11.058, 3.326], [0.708, 0.623, 6.721], [4.79, 4.423, 5.673], [10.707, 1.04, 2.787], [6.316, 3.892, 2.92], [10.168, 8.195, 8.803], [3.463, 8.169, 4.458], [4.365, 10.684, 3.678], [9.746, 5.687, 10.505], [1.571, 1.337, 9.254], [0.744, 3.752, 10.828], [9.858, 9.428, 3.131], [1.648, 3.103, 2.2], [7.835, 0.72, 6.242], [4.272, 1.742, 1.754], [3.434, 10.193, 9.397], [10.404, 5.399, 4.446], [3.732, 3.084, 7.924], [7.076, 4.558, 9.719], [3.352, 10.354, 6.348], [6.357, 1.81, 8.75], [9.871, 9.653, 6.158], [10.109, 2.354, 5.347], [2.811, 5.563, 9.407], [2.157, 5.476, 4.327]]}}, "structure_relaxed_by_dft": {"cubic_cell_side_angstrom": 11.262, "positions_angstrom": {"B": [[6.151, 7.575, 4.157], [4.936, 5.759, 11.106], [6.555, 5.811, 7.265], [10.142, 6.817, 1.896], [5.953, 6.504, 1.986], [1.732, 8.033, 9.139], [8.145, 6.679, 5.603], [7.892, 9.124, 9.216]], "O": [[8.381, 9.982, 3.052], [9.417, 6.265, 5.333], [5.047, 7.855, 4.921], [5.423, 6.646, 0.754], [2.207, 0.352, 6.189], [0.93, 1.839, 2.792], [5.378, 2.883, 2.023], [6.765, 1.103, 7.357], [7.514, 0.958, 2.096], [6.767, 9.065, 8.754], [2.696, 6.983, 3.871], [6.774, 10.247, 0.479], [9.162, 9.119, 9.578], [4.777, 10.237, 10.258], [0.733, 5.638, 4.883], [5.589, 4.591, 10.777], [10.284, 5.855, 2.866], [0.699, 2.105, 10.402], [2.491, 0.166, 9.922], [7.404, 7.298, 4.633], [8.847, 2.056, 6.268], [9.997, 8.488, 7.188], [2.148, 4.325, 3.09], [7.882, 3.221, 2.853], [0.494, 8.622, 9.127], [2.335, 2.308, 8.314], [10.156, 8.164, 2.174], [6.338, 5.582, 8.574], [3.864, 10.487, 7.815], [4.953, 0.866, 0.475], [8.582, 10.588, 6.441], [5.695, 3.664, 4.425], [0.235, 2.109, 6.132], [7.197, 3.169, 9.047], [3.485, 9.438, 3.36], [4.479, 10.958, 5.245], [3.378, 4.943, 5.231], [8.069, 5.359, 10.474], [4.337, 2.966, 6.531], [7.686, 6.46, 6.87], [10.027, 6.443, 0.587], [1.749, 4.492, 10.17], [4.816, 2.187, 8.913], [7.248, 0.641, 4.692], [10.414, 4.307, 10.257], [6.387, 5.301, 2.48], [0.489, 0.57, 8.285], [3.562, 4.604, 8.357], [0.598, 3.805, 1.117], [5.975, 7.585, 2.797], [5.865, 10.431, 3.09], [10.02, 1.26, 4.187], [3.752, 6.105, 10.545], [10.852, 10.705, 2.58], [1.897, 6.712, 8.811], [9.988, 6.659, 9.205], [10.054, 9.015, 4.647], [6.619, 0.663, 9.913], [11.138, 10.693, 6.114], [2.936, 2.555, 1.248], [7.902, 2.759, 0.355], [2.872, 8.964, 5.83], [10.122, 3.862, 4.664], [5.689, 5.34, 6.326], [2.803, 8.784, 9.492], [3.87, 0.823, 2.895], [9.787, 1.859, 1.735]], "P": [[8.268, 2.237, 1.659], [5.859, 11.076, 10.98]], "Si": [[7.289, 11.117, 3.266], [0.711, 0.656, 6.684], [4.771, 4.235, 5.624], [10.776, 1.054, 2.785], [6.322, 3.784, 2.948], [10.251, 8.178, 8.755], [3.505, 8.25, 4.484], [4.4, 10.754, 3.633], [9.627, 5.701, 10.471], [1.523, 1.292, 9.288], [0.523, 3.671, 10.777], [9.896, 9.454, 3.095], [1.671, 3.129, 2.102], [7.841, 0.763, 6.197], [4.297, 1.766, 1.646], [3.453, 10.243, 9.357], [10.445, 5.438, 4.428], [3.747, 3.023, 8.038], [6.852, 4.597, 9.754], [3.347, 10.475, 6.295], [6.383, 1.797, 8.772], [9.901, 9.691, 6.108], [10.117, 2.405, 5.332], [2.757, 5.491, 9.442], [2.217, 5.465, 4.254]]}}, "run_times": ["melt and quench on the learned potential PET-MAD-S 1.6 (with VASP's single points, to correct its pressure), 6 runs (99 to 102 atoms): 4,566 to 5,981 s each on 4 vCPUs (AMD EPYC).", "r²SCAN+rVV10 relaxation in VASP, 6 runs (99 to 102 atoms): 190 to 854 s each on 16 vCPUs (AMD EPYC, Intel Xeon).", "r²SCAN response to a field in VASP, 4 runs (99 to 102 atoms): 1,944 to 5,755 s each on 16 vCPUs (AMD EPYC).", "r²SCAN response to a field in VASP (again, by damped steps, as the Born charges had missed their sum rule), 3 runs (99 to 102 atoms): 1,089 to 2,491 s each on 16 vCPUs (AMD EPYC, Intel Xeon).", "r²SCAN+rVV10 force constants in VASP, 4 runs (99 to 102 atoms): 378 to 977 s each on 16 vCPUs (AMD EPYC, Intel Xeon).", "r²SCAN+rVV10 elastic constants in VASP, 6 runs (99 to 102 atoms): 759 to 1,349 s each on 16 vCPUs (AMD EPYC, Intel Xeon).", "HSE06 levels in VASP, 4 runs (99 to 102 atoms): 158 to 221 s each on 16 vCPUs (AMD EPYC, Intel Xeon).", "r²SCAN optical spectrum in VASP, 4 runs (99 to 102 atoms): 551 to 1,055 s each on 16 vCPUs (AMD EPYC, Intel Xeon)."]}